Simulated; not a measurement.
{"formula": "BaTiS3", "space_group": "P6_3/mmc", "property": "Seebeck coefficient against doping and temperature", "of": {"carriers": "holes"}, "method": {"name": "Boltzmann equation at a constant relaxation time, on HSE06's bands with spin–orbit coupling, as our own script fitted them to its levels and r²SCAN's", "program": "The DFT code and BoltzTraP2 26.3.1", "known_error": "In our tests on five undoped semimetals at 300 K, it had the wrong sign in two, and missed the measured coefficients by 8 to 79 μV/K, while it gave another, Fe₂VAl, a false gap of about 1 eV. In later tests with the DFT code on ScAs and WSi₂, whose bands overlap by over 1 eV, it had the right signs, and missed their small coefficients by up to 7 μV/K. In our tests on 16 doped crystals with gaps under 1 eV in r²SCAN, it missed 66 measured coefficients by 20 μV/K in the median, and nine in ten by under 70."}, "notes": ["BoltzTraP2 interpolated the bands from 92 k-points that symmetry leaves distinct, and misses further points near the edges by about 5 meV.", "The undoped values hang on the gap, and the coefficient above all on the assumption that electrons and holes have the same relaxation time.", "Each mass is that of one parabolic band with as many holes and the same conductivity or Seebeck coefficient. Those are of the holes alone, and count the undoped crystal's own among them.", "The values without an axis are for grains of all orientations side by side.", "While one sign of carrier conducts, the coefficient depends on how the relaxation time changes with energy, and not on its length. The second set of values has scattering in proportion to the density of states, which in doped crystals missed measurements by more, nearly always falling short, and sometimes had the wrong sign.", "Doping only moves the Fermi level in the static crystal's bands, which is crude at 10²¹ per cm³. Phonon drag and polarons are left out, and whether the crystal can be so doped or so heated isn't calculated.", "The remaining notes are on the crystal's structure and ground state.", "A real form can lie above another if it is made at high pressure or temperature. DFT can also misrank two forms, as r²SCAN puts rutile above anatase, and hcp Co above bcc."], "caution": "Some of these results are doubtful; see the notes after them.", "values": {"net_doping_per_cm3": [1e+18, 1e+19, 1e+20, 1e+21], "seebeck_coefficient_microvolt_per_K": {"300 K": [278, 254, 109, 75], "600 K": [-31, 172, 226, 139], "900 K": [-20, 36, 268, 181]}, "seebeck_coefficient_with_scattering_by_density_of_states_microvolt_per_K": {"300 K": [-128, 210, 46, 15], "600 K": [-158, -125, 85, 28], "900 K": [-113, -116, -25, 52]}, "seebeck_coefficient_by_axis_microvolt_per_K": {"a": {"300 K": [311, 253, 110, 71], "600 K": [42, 223, 224, 129], "900 K": [81, 133, 279, 170]}, "c": {"300 K": [168, 258, 105, 89], "600 K": [-159, 37, 235, 170], "900 K": [-156, -114, 233, 211]}}, "conductivity_over_relaxation_time_1e18_per_ohm_m_s": {"300 K": [0.066, 0.48, 3.9, 28], "600 K": [0.6, 0.65, 3.6, 29], "900 K": [1.9, 1.9, 3.6, 28]}, "conductivity_over_relaxation_time_by_axis_1e18_per_ohm_m_s": {"a": {"300 K": [0.077, 0.58, 4.6, 34], "600 K": [0.57, 0.71, 4.2, 33], "900 K": [1.7, 1.7, 4.0, 32]}, "c": {"300 K": [0.045, 0.29, 2.4, 18], "600 K": [0.65, 0.53, 2.2, 20], "900 K": [2.5, 2.2, 2.7, 22]}}, "undoped_seebeck_coefficient_microvolt_per_K": {"300 K": -113, "600 K": -55, "900 K": -26}, "undoped_seebeck_coefficient_with_scattering_by_density_of_states_microvolt_per_K": {"300 K": -284, "600 K": -157, "900 K": -113}, "undoped_seebeck_coefficient_by_axis_microvolt_per_K": {"a": {"300 K": -55, "600 K": 16, "900 K": 75}, "c": {"300 K": -232, "600 K": -174, "900 K": -160}}, "undoped_conductivity_over_relaxation_time_1e18_per_ohm_m_s": {"300 K": 0.054, "600 K": 0.62, "900 K": 1.9}, "undoped_conductivity_over_relaxation_time_by_axis_1e18_per_ohm_m_s": {"a": {"300 K": 0.055, "600 K": 0.58, "900 K": 1.7}, "c": {"300 K": 0.053, "600 K": 0.69, "900 K": 2.5}}, "undoped_carriers_of_each_sign_per_cm3": {"300 K": 3.2e+17, "600 K": 4.8e+18, "900 K": 1.9e+19}, "fermi_level_below_the_valence_band_top_eV": {"300 K": [-0.09, -0.03, 0.07, 0.24], "600 K": [-0.14, -0.1, 0.03, 0.22], "900 K": [-0.18, -0.16, -0.04, 0.18]}, "conductivity_mass_in_electron_masses": {"300 K": [0.56, 0.58, 0.72, 1.0], "600 K": [0.73, 0.74, 0.8, 0.97], "900 K": [0.86, 0.87, 0.89, 0.99]}, "seebeck_mass_in_electron_masses": {"300 K": [0.72, 0.71, 0.86, 2.6], "600 K": [1.1, 1.1, 1.3, 2.7], "900 K": [1.8, 1.8, 1.9, 2.7]}, "highest_power_factor_over_relaxation_time_1e10_W_per_m_K2_s": {"300 K": 16, "600 K": 56, "900 K": 93}, "doping_at_that_power_factor_per_cm3": {"300 K": 1e+21, "600 K": 1e+21, "900 K": 1e+21}, "seebeck_coefficient_at_that_power_factor_microvolt_per_K": {"300 K": 75, "600 K": 139, "900 K": 181}, "with_a_coefficient_of_at_least_100_microvolt_per_K": {"highest_power_factor_over_relaxation_time_1e10_W_per_m_K2_s": {"300 K": 5.6}, "doping_at_that_power_factor_per_cm3": {"300 K": 1e+20}, "seebeck_coefficient_at_that_power_factor_microvolt_per_K": {"300 K": 100}}, "gap_of_these_bands_eV": 0.17}, "structure": {"cell": {"a": 6.779, "c": 5.843}, "sites": [["Ba", "2c", "1/3", "2/3", 0.25], ["Ti", "2a", 0, 0, 0], ["S", "6h", 0.8351, 0.6702, 0.25]], "relaxed_in": "r²SCAN", "starting_structure": "a calculated one from the Materials Project"}, "ground_state": {"method": "r²SCAN", "program": "dft", "energy_above_hull_meV_per_atom": 13, "magnetic_order": "none"}, "notes_on_the_results": {"notes": ["The bands are r²SCAN's, corrected by a fit to HSE06's own levels at 66 k-points. Near the edges the fit misses a point that is left out of it by about 24 meV, on average.", "The bands have a gap of 0.17 eV, against next to no gap or overlap in r²SCAN with spin–orbit coupling. HSE06 was made self-consistent on a thin k-mesh, which can widen a narrow gap by about 0.05 eV.", "Within 0.3 eV of their top, the valence bands have maxima at a point near k = (0.03, 0.03, 0) (one valley) and at a point near k = (0, 0, 0.25) (2 valleys, 0.23 eV lower). Here k is in the reciprocal axes of the conventional cell. Near the valence band's top the fit misses one of HSE06's own levels by 55 meV, so a valley there may be only the fit's, and the holes' masses and coefficients may be well off. Valleys with a barrier of under 15 meV between them count as one.", "If the real crystal has a gap, even HSE06 may leave it too narrow or closed, since the structure was relaxed without one, which can move the bonds that set it.", "The undoped crystal's own electrons and holes change the coefficient by 10 μV/K or more up to 10¹⁸ per cm³ at 300 K, up to 10¹⁹ at 600 K and up to 10²⁰ at 900 K, and the second set's often at heavier doping and lower temperature too. Those values, of which some even have their sign reversed, hang on the gap, and on giving electrons and holes the same relaxation time.", "The highest power factor is sought among the dopings of 10¹⁷ to 10²¹ per cm³ that give the coefficient the carriers' own sign, and leave the Fermi level within 0.5 eV of the gap. At 300, 600 and 900 K it is still rising at one of those limits. At 300 K its coefficient is under 100 μV/K in size, so the carriers' own conduction of heat would leave a poor thermoelectric.", "The remaining notes are on the crystal's structure and ground state.", "The crystal lies 13 meV per atom above another structure of this formula, one from Alexandria in space group Cc.", "The ground state's bands, in r²SCAN, touch or overlap only slightly, and that functional can close a real gap."]}, "run_times": {"this_property": ["r²SCAN+SOC single point with band energies, 7 runs (10 atoms, 252 k-points): from 10 s (bands at 4 k-points) to 32 s (bands at 87 k-points) on 16 vCPUs, summing to 1.9 min.", "Gaussian-process model of a hybrid's correction to the bands, 5 runs: 1 s each on 4 vCPUs (AMD EPYC), summing to 5 s.", "HSE06+SOC single point with band energies, 4 runs (10 atoms, 3×3×3 k-mesh, light settings): from 90 s (bands at 14 k-points) to 4.3 min (bands at 18 k-points) on 16 vCPUs, summing to 9.4 min.", "BoltzTraP2, band interpolation and Boltzmann transport (10 atoms, 7 bands, 92 irreducible k-points): 9 s on 4 vCPUs (AMD EPYC).", "BoltzTraP2, band interpolation and search for valleys (10 atoms, 7 bands, 92 irreducible k-points): 7 s on 4 vCPUs (AMD EPYC).", "Together these used 3.0 vCPU-hours."]}}